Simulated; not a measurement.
{"material": "amorphous Al₃₇Si₃₄La₂₉ oxide", "family": "silicate glasses and oxynitrides", "design": {"base": "Si", "second": "La", "second_percent": 29, "third": "Al", "third_percent": 37, "fourth": null, "fourth_percent": 0, "nitrogen": 0}, "nominal_atomic_percent": {"Al": 13.86, "La": 10.86, "O": 62.55, "Si": 12.73}, "method": "One cell of this glass, which learned potentials quenched from the melt and DFT then relaxed. One cell's values scatter about the glass's. Springs kept the hot anions from pairing. So fast a quench leaves more disorder than a real glass has, and the composition may really crystallise or unmix. VASP then calculated the cells in r²SCAN+rVV10 at one k-point, without spin. A learned potential proposes how the ions follow a strain or a field, and directions in which it slides are pinned. That can leave one cell's modulus a fifth too high. The moduli are Voigt's averages, an upper bound. Neighbours are counted within 1.32 times the cation's usual distance to its three nearest anions, and their means are over the cations. The mean bond length averages each kind of bond's median. The formation energy is from the elements' crystals and molecules, with no correction. The electrons' responses are plain r²SCAN's. The spectrum is of independent electrons on a finer mesh, with the empty bands raised by HSE06's shift. Tauc's line is fitted where α is 30,000 to 200,000 per cm, and no gap is given where it ends well below the cells' lowest transitions. The index is at 633 nm, from ε∞ in a finite field, with that spectrum's dispersion.", "check_against_measurements": {"summary": "Against measurements on dense films and bulk glasses of oxides and oxynitrides, this method's mean error, and its root-mean-square error in a change, were: density 1% low and 5% (45 cases); Young's modulus 18% low and 21% (29 cases); index 1% high and 3% (34 cases); dielectric constant κ 3% low and 37% (76 cases); Tauc gap 13% low and 23% (31 cases, and 1 with no value). Over amorphous materials of all sorts, they were 1% high and 2% for 50 bond lengths, and 1% high and 13% for 53 coordination numbers. No formation energy or thermal conductivity was compared.", "properties": {"density": {"bar": "met", "least_change_taken_as_resolved": "12%"}, "Young's modulus": {"bar": "missed, with an error in a change of 21% (23% among films), against a bar of 11% and 64% for predicting no change", "least_change_taken_as_resolved": "26%"}, "refractive index": {"bar": "missed, with an error in a change of 4.1% among films, against a bar of 3.5% and 19% for predicting no change", "least_change_taken_as_resolved": "7%"}, "dielectric constant κ": {"bar": "missed, with an error in a change of 37% (45% among films), against a bar of 15% and 90% for predicting no change", "least_change_taken_as_resolved": "57%"}, "Tauc gap": {"bar": "missed, with an error in a change of 23%, against a bar of 9% and 39% for predicting no change", "least_change_taken_as_resolved": "26%"}, "mean bond length": {"bar": "missed, with an error in a change of 2.7% among films, against a bar of 2% and 22% for predicting no change", "least_change_taken_as_resolved": "4%"}, "mean coordination number": {"bar": "missed, with an error in a change of 13% (15% among films), against a bar of 10% and 69% for predicting no change", "least_change_taken_as_resolved": "17%"}}}, "atoms_in_the_cell": {"Al": 13, "La": 11, "O": 62, "Si": 13}, "density_g_per_cm3": 4.09, "youngs_modulus_gpa": 88.098, "mean_coordination": 5.081, "mean_bond_length_angstrom": 2.055, "formation_energy_ev_per_atom": -3.328, "bulk_modulus_gpa": 69.363, "shear_modulus_gpa": 34.191, "failures": [], "structure_from_the_learned_potential": {"cubic_cell_side_angstrom": 10.972, "positions_angstrom": {"Al": [[2.41, 0.153, 9.556], [7.584, 7.76, 3.135], [2.81, 10.341, 6.583], [8.787, 8.982, 0.86], [5.907, 4.318, 3.341], [7.074, 8.231, 9.122], [3.047, 4.641, 3.337], [8.764, 0.438, 7.672], [6.079, 7.712, 0.709], [2.197, 2.345, 7.408], [4.434, 5.401, 0.62], [0.09, 7.316, 10.365], [1.91, 8.484, 4.832]], "La": [[10.834, 2.093, 2.571], [9.254, 5.493, 1.671], [1.729, 9.678, 1.419], [0.364, 4.94, 6.08], [4.878, 9.422, 4.038], [5.461, 10.92, 0.594], [4.674, 1.993, 5.284], [3.217, 7.784, 8.936], [10.446, 3.486, 9.474], [6.572, 6.119, 6.085], [4.833, 2.683, 9.472]], "O": [[8.054, 7.492, 7.884], [10.095, 4.026, 4.174], [4.573, 6.102, 7.117], [8.361, 2.119, 4.181], [8.714, 3.201, 1.648], [5.59, 8.867, 8.4], [9.659, 6.805, 6.166], [9.69, 7.518, 0.477], [2.724, 5.156, 5.024], [9.711, 9.2, 5.038], [1.715, 5.118, 2.263], [9.524, 1.531, 0.011], [6.472, 7.672, 4.471], [3.292, 10.344, 10.857], [9.829, 5.267, 8.052], [3.281, 8.689, 5.894], [1.142, 9.895, 5.677], [6.895, 2.013, 10.701], [6.123, 2.416, 7.135], [3.429, 3.629, 7.063], [0.753, 0.451, 10.063], [8.625, 2.231, 8.075], [7.608, 4.741, 3.69], [7.664, 0.885, 1.911], [6.038, 2.594, 3.081], [7.243, 10.621, 7.426], [10.14, 10.094, 0.644], [2.965, 4.728, 10.915], [5.43, 8.942, 1.81], [8.51, 4.747, 10.492], [1.787, 1.078, 1.85], [4.569, 5.06, 2.395], [4.085, 2.058, 0.776], [0.634, 7.282, 4.678], [8.151, 9.192, 2.419], [10.593, 7.648, 8.708], [5.288, 0.395, 9.128], [0.683, 3.327, 0.615], [9.958, 0.421, 6.425], [0.658, 3.137, 7.477], [1.6, 8.107, 10.591], [8.136, 3.949, 6.099], [4.7, 10.714, 6.576], [6.756, 6.696, 9.932], [0.423, 5.618, 10.824], [2.752, 1.772, 8.955], [5.773, 4.55, 10.778], [7.278, 8.981, 10.743], [6.398, 0.354, 4.318], [4.104, 0.431, 2.819], [9.332, 10.638, 9.125], [4.52, 7.061, 0.122], [2.071, 5.925, 7.408], [6.975, 4.441, 8.406], [9.146, 6.999, 3.656], [2.53, 9.942, 8.264], [5.298, 4.413, 4.969], [3.099, 2.864, 3.28], [2.611, 8.769, 3.285], [7.127, 6.699, 1.754], [2.578, 1.141, 6.206], [10.822, 0.307, 3.855]], "Si": [[1.524, 4.706, 0.688], [3.319, 5.223, 6.611], [3.278, 1.658, 2.128], [7.062, 5.115, 9.939], [7.114, 1.398, 3.376], [5.701, 10.462, 7.847], [10.202, 0.127, 10.36], [8.098, 2.014, 0.75], [7.485, 3.17, 7.437], [10.041, 7.665, 4.813], [10.642, 10.545, 5.264], [8.553, 3.691, 4.51], [9.539, 6.846, 7.832]]}}, "structure_relaxed_by_dft": {"cubic_cell_side_angstrom": 10.952, "positions_angstrom": {"Al": [[2.385, 0.174, 9.554], [7.573, 7.749, 3.11], [2.794, 10.313, 6.587], [8.795, 8.984, 0.854], [5.902, 4.318, 3.325], [7.067, 8.249, 9.097], [3.03, 4.674, 3.307], [8.736, 0.417, 7.697], [6.077, 7.702, 0.697], [2.178, 2.334, 7.376], [4.423, 5.405, 0.606], [0.101, 7.304, 10.292], [1.923, 8.411, 4.878]], "La": [[10.797, 2.02, 2.564], [9.279, 5.481, 1.666], [1.759, 9.571, 1.434], [0.35, 4.935, 6.079], [4.876, 9.387, 4.057], [5.444, 10.912, 0.591], [4.638, 1.993, 5.258], [3.218, 7.753, 8.827], [10.436, 3.471, 9.464], [6.588, 6.087, 6.063], [4.807, 2.712, 9.448]], "O": [[8.039, 7.507, 7.859], [10.106, 4.006, 4.148], [4.591, 6.058, 7.11], [8.362, 2.095, 4.182], [8.681, 3.208, 1.663], [5.556, 8.859, 8.401], [9.6, 6.755, 6.137], [9.707, 7.527, 0.451], [2.713, 5.188, 4.991], [9.681, 9.165, 5.074], [1.747, 5.236, 2.211], [9.489, 1.543, 0.012], [6.472, 7.653, 4.456], [3.262, 10.364, 10.871], [9.804, 5.266, 8.051], [3.276, 8.626, 5.961], [1.148, 9.834, 5.7], [6.857, 2.031, 10.684], [6.107, 2.415, 7.098], [3.406, 3.604, 7.001], [0.713, 0.52, 9.97], [8.602, 2.205, 8.083], [7.602, 4.735, 3.697], [7.649, 0.884, 1.906], [6.031, 2.586, 3.095], [7.221, 10.578, 7.423], [10.163, 10.105, 0.678], [2.972, 4.703, 10.858], [5.44, 8.929, 1.826], [8.502, 4.733, 10.482], [1.761, 1.025, 1.826], [4.565, 5.055, 2.374], [4.069, 2.045, 0.779], [0.622, 7.249, 4.688], [8.179, 9.178, 2.421], [10.594, 7.664, 8.637], [5.253, 0.408, 9.112], [0.666, 3.362, 0.679], [9.967, 0.388, 6.486], [0.641, 3.127, 7.459], [1.614, 8.082, 10.542], [8.152, 3.927, 6.09], [4.675, 10.689, 6.553], [6.769, 6.705, 9.898], [0.433, 5.608, 10.742], [2.743, 1.781, 8.926], [5.76, 4.564, 10.737], [7.272, 8.979, 10.731], [6.385, 0.335, 4.322], [4.072, 0.458, 2.875], [9.262, 10.579, 9.162], [4.518, 7.063, 0.101], [2.083, 5.912, 7.386], [6.981, 4.435, 8.384], [9.136, 6.985, 3.628], [2.523, 9.937, 8.272], [5.263, 4.417, 4.942], [3.012, 2.892, 3.231], [2.63, 8.71, 3.333], [7.128, 6.682, 1.732], [2.549, 1.12, 6.181], [10.814, 0.279, 3.899]], "Si": [[1.532, 4.731, 0.668], [3.328, 5.204, 6.567], [3.239, 1.65, 2.121], [7.062, 5.12, 9.913], [7.107, 1.382, 3.383], [5.67, 10.45, 7.835], [10.176, 0.139, 10.354], [8.066, 2.032, 0.75], [7.479, 3.154, 7.422], [10.007, 7.635, 4.806], [10.629, 10.499, 5.306], [8.558, 3.675, 4.494], [9.514, 6.843, 7.805]]}}, "run_times": ["melt and quench on the learned potential PET-MAD-S 1.6, 6 runs (99 to 104 atoms): 3,719 to 8,610 s each on 4 vCPUs (AMD EPYC, Intel Xeon).", "r²SCAN+rVV10 relaxation in VASP, 6 runs (99 to 104 atoms): 288 to 589 s each on 16 vCPUs (AMD EPYC, Intel Xeon).", "r²SCAN response to a field in VASP, 4 runs (99 to 104 atoms): 945 to 2,711 s each on 16 vCPUs (AMD EPYC, Intel Xeon).", "r²SCAN+rVV10 force constants in VASP, 4 runs (99 to 104 atoms): 636 to 949 s each on 16 vCPUs (AMD EPYC).", "r²SCAN+rVV10 elastic constants in VASP, 6 runs (99 to 104 atoms): 687 to 1,370 s each on 16 vCPUs (AMD EPYC, Intel Xeon).", "HSE06 levels in VASP, 4 runs (99 to 104 atoms): 155 to 326 s each on 16 vCPUs (AMD EPYC, Intel Xeon).", "r²SCAN optical spectrum in VASP, 4 runs (99 to 104 atoms): 563 to 1,010 s each on 16 vCPUs (AMD EPYC, Intel Xeon)."]}